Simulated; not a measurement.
{"material": "amorphous SiO₂/largely crystalline HfO₂ with an oxide layer of 75% Sc and 25% P", "family": "dipole layers between amorphous silica and largely crystalline hafnia", "design": {"dopant": "P", "codopant": "Sc", "share": 75}, "added_cations_1e14_per_cm2": {"P": 1.81, "Sc": 5.44}, "method": "Learned potentials made this structure. NEP89 quenched the two films, and PET-MAD relaxed them, and then, with every mass set to 25 u, melted the middle of the stack at 5000 K, held it at 3200 K for 4.5 ps, cooled it to 1400 K in 9 ps and then to 100 K, and relaxed it. r²SCAN at 500 eV (PAW, Γ point, dipole correction) then relaxed it for up to 12 steps, towards 0.12 eV/Å. Atoms tagged 0 stayed where the potentials put them, and those tagged 2 moved as one body. The undoped stacks' and crystalline oxides' values were calculated beforehand in the DFT code, with the same PAW files. A threshold shift is the vacuum step of a blank, which is the same stack with a layer of HfO₂, less this stack's. In trials with P alone, no chain of bonds joined the silica to the hafnia in 3 of 16 cells. The shift of such a cell is that of two separate faces with the oxide between them, and not of a bonded gate stack.", "check_against_measurements": "This method missed its check: for six elements, differences between mean shifts were 0.32 V off, where 0.25 was allowed and predicting no change gives 0.44. That supports a large change's direction, and not its size. The other quantities are unchecked. No measured shift was compared for P. Measured with Sc alone, in other stacks: −0.05 V for a whole film of its oxide, with fixed charge taken out (Adachi et al., ECS Transactions 11(4), 157, 2007).", "limits": "There is no silicon channel, gate metal or fixed charge, and the layer was put at the interface by hand. The potentials have no explicit long-range electrostatics. PET-MAD's energies favour large dipoles more than r²SCAN's do, so it probably exaggerates differences between layers. The slab's free faces can set its gap. The melt's height is fixed by an assumed volume for each oxide, which the added thickness mostly repeats.", "note": "This is one small glass. Its step scatters from glass to glass by 0.6 to 1.2 V, depending on the layer, so only the mean of many is a prediction. A state's shares are as the DFT code divides it among the atoms, and another division would give other shares.", "zero_of_the_shifts": "The blank only adds HfO₂ to HfO₂, which should shift nothing, yet its vacuum step lies 0.26 ± 0.05 V from that of the stack with no layer, for an unknown cause. So the zero of these shifts is unsure by about that much, and those from the blank were mostly more negative than the measured ones. This layer's mean shift is negative from the blank and positive from the stack with no layer, so the calculation doesn't show which way it moves a threshold.", "threshold_shift_of_all_cells_V": {"mean": -0.219, "standard_error": 0.077, "cells": 128, "mean_from_the_stack_with_no_layer": 0.046}, "r2SCAN": {"vacuum_step_hafnia_less_silica_eV": -1.296, "slab_gap_eV": 4.2, "highest_filled_state_shares": {"Si": 0.0, "O": 0.94, "Hf": 0.06, "Sc": 0.0, "P": 0.0}, "lowest_empty_state_shares": {"Si": 0.0, "O": 0.4, "Hf": 0.46, "Sc": 0.13, "P": 0.0}, "threshold_shift_V": -0.23, "largest_force_left_eV_per_angstrom": 0.117, "dopants": {"P": {"effective_coordination_number": 3.95, "oxygen_bond_angstrom": 1.538, "share_of_its_oxygens_on_Si": 0.25, "share_of_its_oxygens_on_Hf": 0.38}, "Sc": {"effective_coordination_number": 4.49, "oxygen_bond_angstrom": 2.042, "share_of_its_oxygens_on_Si": 0.24, "share_of_its_oxygens_on_Hf": 0.52}}, "Si_O_Si_bridges": 44, "oxygens_on_one_Si": 8, "O_O_bonds": 0}, "structure_from_the_learned_potentials": {"cell_angstrom": [10.5, 10.5, 29.0], "elements": "Si Si O O Si O Si O Si Si O O O O O O Si O O Si O O Si O O O O O Si O O O O Si O O Si Si O O Si O Si Si O O Si Si O O O O O O Si O O O O O O O Si O O Si O Si Si O O Si O O O Hf Hf O Hf Hf O Hf Hf O O O O O O Hf O O O O O O O O O Hf Hf O O O Hf Hf O O O Hf O O O O Hf O Hf O O Hf Hf O Hf Hf Hf Hf O O O O O Hf O Hf O O O O O Hf O O O Hf O O O O O O O O O Sc O Sc Sc O Sc O Sc Sc P P O O", "tags": "1010111100011110001000011011000000011001111000111010100111000110000100011122122211121221221112212221211211121222212111221211212111222211212111221111111111111111111111", "positions_angstrom": [[7.93, 3.898, 13.49], [3.743, 7.962, 6.109], [10.092, 6.262, 12.943], [6.683, 7.696, 8.004], [8.842, 6.206, 11.827], [1.181, 7.724, 9.469], [5.916, 9.951, 12.174], [2.708, 5.612, 9.161], [7.82, 4.75, 7.162], [2.595, 2.684, 7.439], [5.491, 1.182, 6.275], [1.257, 9.412, 12.488], [5.256, 5.766, 12.514], [4.736, 0.422, 12.747], [5.99, 10.065, 10.54], [7.615, 5.301, 8.681], [2.109, 6.927, 8.419], [10.08, 1.79, 8.275], [6.115, 6.859, 10.374], [6.416, 6.373, 8.889], [4.412, 10.348, 8.238], [3.906, 3.559, 7.758], [4.159, 0.345, 6.701], [9.727, 0.595, 12.297], [5.455, 8.419, 12.495], [9.396, 4.462, 6.999], [2.505, 1.83, 12.191], [4.294, 1.464, 10.395], [6.806, 7.455, 6.392], [1.114, 6.364, 7.287], [6.284, 1.548, 8.772], [2.072, 2.208, 8.875], [2.573, 7.153, 5.257], [4.028, 4.717, 8.879], [5.128, 5.672, 8.226], [0.312, 3.024, 10.638], [10.058, 7.908, 9.56], [6.64, 1.864, 7.206], [7.368, 5.939, 6.137], [2.837, 4.862, 12.319], [0.22, 10.092, 11.477], [8.155, 4.745, 12.077], [8.497, 0.879, 13.295], [9.496, 8.738, 6.464], [3.752, 9.564, 5.809], [1.523, 3.654, 6.765], [4.075, 1.694, 11.974], [0.63, 1.885, 9.533], [4.565, 4.284, 10.327], [0.493, 5.216, 5.069], [7.675, 7.189, 12.381], [6.892, 3.44, 6.929], [7.955, 2.373, 13.001], [9.544, 8.254, 8.025], [1.056, 6.641, 5.694], [9.396, 6.584, 10.347], [9.754, 9.042, 10.661], [0.84, 0.456, 10.256], [3.296, 7.754, 7.674], [2.926, 1.389, 6.548], [8.011, 1.134, 6.809], [6.774, 4.221, 14.526], [4.385, 4.527, 11.905], [10.473, 7.84, 5.512], [5.292, 7.533, 5.777], [9.605, 1.288, 6.781], [10.063, 10.273, 6.399], [5.236, 0.549, 9.469], [0.107, 3.94, 6.061], [7.954, 8.522, 5.922], [10.096, 2.412, 5.672], [6.113, 7.042, 11.968], [3.415, 9.379, 19.918], [3.747, 9.691, 15.539], [1.89, 4.039, 22.114], [8.61, 0.538, 23.496], [9.954, 0.443, 19.806], [4.608, 7.544, 21.92], [3.363, 0.54, 23.505], [6.024, 2.29, 22.395], [3.78, 2.172, 15.464], [4.363, 0.589, 19.806], [1.883, 2.407, 18.56], [9.86, 4.043, 21.91], [5.93, 8.856, 20.075], [9.859, 0.541, 21.913], [4.659, 2.294, 23.872], [6.06, 0.506, 18.528], [4.609, 0.544, 21.918], [0.776, 5.79, 22.395], [0.528, 4.059, 18.388], [2.973, 5.882, 20.21], [8.572, 9.477, 19.93], [9.858, 7.542, 21.91], [1.889, 7.542, 22.115], [1.617, 0.897, 14.756], [9.907, 2.293, 23.87], [7.467, 9.291, 23.919], [7.466, 5.786, 23.924], [4.891, 0.429, 16.635], [6.024, 9.29, 22.397], [6.261, 1.989, 16.491], [4.234, 5.493, 15.59], [2.216, 2.291, 23.931], [9.807, 7.713, 19.791], [10.348, 0.369, 16.202], [0.463, 7.318, 18.099], [2.217, 9.291, 23.93], [0.567, 2.249, 20.269], [3.361, 7.541, 23.507], [7.138, 0.54, 22.104], [4.609, 4.048, 21.92], [1.889, 0.541, 22.117], [0.562, 9.22, 20.281], [0.776, 2.29, 22.399], [5.813, 2.501, 20.191], [7.156, 9.14, 18.483], [5.563, 5.858, 20.237], [9.908, 9.287, 23.87], [8.612, 7.537, 23.496], [9.633, 3.848, 19.764], [7.465, 2.288, 23.919], [6.901, 2.581, 18.45], [4.255, 7.564, 19.847], [0.775, 9.29, 22.398], [1.77, 5.777, 18.649], [7.139, 4.04, 22.105], [8.994, 6.601, 15.239], [3.502, 0.974, 17.929], [0.527, 0.774, 18.118], [7.135, 7.538, 22.112], [3.361, 4.04, 23.506], [9.908, 5.788, 23.867], [8.612, 4.038, 23.495], [0.187, 5.819, 20.213], [0.491, 9.112, 15.638], [4.658, 5.791, 23.882], [8.624, 1.907, 19.425], [2.216, 5.791, 23.926], [4.448, 4.206, 19.749], [8.07, 4.232, 18.732], [8.344, 7.473, 18.331], [4.66, 9.293, 23.876], [6.022, 5.788, 22.403], [1.438, 2.477, 16.502], [2.975, 4.159, 18.267], [9.414, 4.272, 14.259], [4.797, 3.075, 12.526], [5.702, 8.907, 17.015], [2.868, 7.504, 14.557], [9.029, 0.854, 14.815], [1.942, 3.409, 14.286], [0.813, 5.721, 15.077], [2.098, 9.33, 14.288], [5.513, 3.993, 17.973], [9.64, 7.881, 16.705], [1.378, 3.337, 12.227], [3.261, 2.301, 20.064], [4.148, 7.696, 16.178], [7.283, 10.336, 12.944], [5.362, 3.819, 15.9], [2.742, 5.586, 14.342], [2.244, 2.235, 15.23], [9.947, 5.739, 14.449], [3.387, 7.118, 17.963], [8.882, 9.779, 17.159]]}, "structure_after_r2SCAN": {"cell_angstrom": [10.5, 10.5, 29.0], "elements": "Si Si O O Si O Si O Si Si O O O O O O Si O O Si O O Si O O O O O Si O O O O Si O O Si Si O O Si O Si Si O O Si Si O O O O O O Si O O O O O O O Si O O Si O Si Si O O Si O O O Hf Hf O Hf Hf O Hf Hf O O O O O O Hf O O O O O O O O O Hf Hf O O O Hf Hf O O O Hf O O O O Hf O Hf O O Hf Hf O Hf Hf Hf Hf O O O O O Hf O Hf O O O O O Hf O O O Hf O O O O O O O O O Sc O Sc Sc O Sc O Sc Sc P P O O", "tags": "1010111100011110001000011011000000011001111000111010100111000110000100011122122211121221221112212221211211121222212111221211212111222211212111221111111111111111111111", "positions_angstrom": [[7.794, 3.804, 13.381], [3.743, 7.962, 6.109], [10.071, 6.063, 12.934], [6.683, 7.696, 8.004], [8.826, 6.122, 11.798], [1.174, 7.726, 9.465], [5.899, 9.9, 12.136], [2.706, 5.61, 9.156], [7.82, 4.75, 7.162], [2.595, 2.684, 7.439], [5.491, 1.182, 6.275], [1.175, 9.294, 12.325], [5.242, 5.739, 12.486], [4.76, 0.403, 12.733], [5.967, 10.021, 10.508], [7.615, 5.301, 8.681], [2.109, 6.927, 8.419], [10.08, 1.79, 8.275], [6.124, 6.859, 10.368], [6.416, 6.373, 8.889], [4.412, 10.348, 8.238], [3.906, 3.559, 7.758], [4.159, 0.345, 6.701], [9.705, 0.58, 12.257], [5.443, 8.375, 12.482], [9.396, 4.462, 6.999], [2.498, 1.793, 12.15], [4.309, 1.459, 10.39], [6.806, 7.455, 6.392], [1.114, 6.364, 7.287], [6.284, 1.548, 8.772], [2.072, 2.208, 8.875], [2.573, 7.153, 5.257], [4.028, 4.717, 8.879], [5.128, 5.672, 8.226], [0.243, 3.002, 10.579], [10.045, 7.883, 9.548], [6.64, 1.864, 7.206], [7.368, 5.939, 6.137], [2.798, 4.794, 12.292], [0.144, 10.066, 11.394], [8.078, 4.684, 11.998], [8.429, 0.849, 13.201], [9.496, 8.738, 6.464], [3.752, 9.564, 5.809], [1.523, 3.654, 6.765], [4.072, 1.664, 11.967], [0.624, 1.865, 9.508], [4.55, 4.264, 10.325], [0.493, 5.216, 5.069], [7.687, 7.133, 12.368], [6.892, 3.44, 6.929], [7.816, 2.297, 12.835], [9.544, 8.254, 8.025], [1.056, 6.641, 5.694], [9.426, 6.547, 10.352], [9.652, 9.05, 10.581], [0.82, 0.428, 10.206], [3.296, 7.754, 7.674], [2.926, 1.389, 6.548], [8.011, 1.134, 6.809], [6.622, 4.132, 14.393], [4.361, 4.504, 11.904], [10.473, 7.84, 5.512], [5.292, 7.533, 5.777], [9.605, 1.288, 6.781], [10.063, 10.273, 6.399], [5.24, 0.542, 9.463], [0.107, 3.94, 6.061], [7.954, 8.522, 5.922], [10.096, 2.412, 5.672], [6.118, 7.004, 11.962], [3.093, 9.214, 19.694], [3.52, 9.548, 15.327], [1.565, 3.871, 21.888], [8.285, 0.37, 23.27], [9.648, 0.264, 19.586], [4.283, 7.376, 21.694], [3.038, 0.372, 23.279], [5.699, 2.121, 22.169], [3.492, 2.056, 15.289], [4.09, 0.393, 19.578], [1.61, 2.231, 18.388], [9.536, 3.874, 21.684], [5.603, 8.75, 19.862], [9.534, 0.373, 21.688], [4.334, 2.125, 23.646], [5.782, 0.368, 18.29], [4.284, 0.376, 21.692], [0.452, 5.622, 22.17], [0.233, 3.88, 18.16], [2.659, 5.725, 19.968], [8.252, 9.305, 19.772], [9.533, 7.373, 21.685], [1.564, 7.374, 21.89], [1.395, 0.757, 14.5], [9.582, 2.124, 23.644], [7.142, 9.123, 23.694], [7.141, 5.618, 23.699], [4.64, 0.292, 16.42], [5.699, 9.122, 22.172], [5.999, 1.854, 16.255], [4.025, 5.359, 15.406], [1.891, 2.122, 23.705], [9.495, 7.542, 19.577], [10.191, 0.283, 16.077], [0.171, 7.177, 17.905], [1.892, 9.123, 23.704], [0.257, 2.083, 20.06], [3.036, 7.372, 23.281], [6.814, 0.372, 21.878], [4.284, 3.879, 21.694], [1.564, 0.372, 21.891], [0.242, 9.039, 20.057], [0.451, 2.122, 22.173], [5.534, 2.336, 19.968], [6.889, 9.024, 18.287], [5.258, 5.701, 20.006], [9.583, 9.118, 23.644], [8.288, 7.368, 23.271], [9.348, 3.686, 19.538], [7.14, 2.12, 23.693], [6.617, 2.437, 18.232], [3.94, 7.408, 19.622], [0.45, 9.121, 22.173], [1.465, 5.609, 18.407], [6.814, 3.872, 21.879], [8.761, 6.482, 15.081], [3.242, 0.811, 17.713], [0.355, 0.555, 17.997], [6.81, 7.37, 21.886], [3.036, 3.872, 23.28], [9.583, 5.619, 23.641], [8.287, 3.869, 23.269], [-0.114, 5.644, 19.984], [0.248, 9.012, 15.47], [4.334, 5.623, 23.656], [8.364, 1.735, 19.089], [1.891, 5.623, 23.7], [4.155, 4.047, 19.519], [7.758, 4.1, 18.575], [8.051, 7.36, 18.085], [4.336, 9.124, 23.65], [5.697, 5.62, 22.177], [1.115, 2.203, 16.315], [2.682, 3.986, 18.04], [9.237, 4.122, 14.23], [4.764, 3.054, 12.535], [5.453, 8.758, 16.808], [2.578, 7.345, 14.456], [8.883, 0.89, 14.738], [1.632, 3.307, 14.184], [0.575, 5.568, 15.194], [1.868, 9.177, 14.158], [5.225, 3.84, 17.752], [9.39, 7.804, 16.515], [1.346, 3.288, 12.122], [2.98, 2.118, 19.863], [3.929, 7.546, 15.99], [7.291, 10.228, 12.877], [5.148, 3.674, 15.684], [2.469, 5.44, 14.286], [1.968, 2.076, 15.044], [9.774, 5.572, 14.436], [3.107, 6.956, 17.737], [8.673, 9.718, 17.042]]}, "run_times": ["melt and quench of 2 cells with the learned potential PET-MAD, 64 runs (166 atoms): 2,189 to 5,757 s each on 4 vCPUs (AMD EPYC, Intel Xeon).", "r²SCAN relaxation, 128 runs (166 atoms): 149 to 872 s each on 16 vCPUs (AMD EPYC, Intel Xeon).", "HSE06 single point, 4 runs (166 atoms): 520 to 951 s each on 16 vCPUs (AMD EPYC, Intel Xeon)."]}